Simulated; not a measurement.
{"formula": "GaTaO4", "space_group": "Cmmm", "property": "Seebeck coefficient against doping and temperature", "of": {"carriers": "electrons"}, "method": {"name": "Boltzmann equation at a constant relaxation time, on r²SCAN's bands with spin–orbit coupling", "program": "The DFT code and BoltzTraP2 26.3.1", "known_error": "In our only tests with gaps over 1 eV in r²SCAN, on three oxides and TiCoSb, whose gaps reach 2.2 eV, it fell short of all 14 measured coefficients, typically by a third."}, "notes": ["BoltzTraP2 interpolated the bands from 193 k-points that symmetry leaves distinct, and misses further points near the edges by about 1 meV.", "Each mass is that of one parabolic band with as many electrons and the same conductivity or Seebeck coefficient.", "The values without an axis are for grains of all orientations side by side.", "While one sign of carrier conducts, the coefficient depends on how the relaxation time changes with energy, and not on its length. The second set of values has scattering in proportion to the density of states, which in doped crystals missed measurements by more, nearly always falling short, and sometimes had the wrong sign.", "Doping only moves the Fermi level in the static crystal's bands, which is crude at 10²¹ per cm³. Phonon drag and polarons are left out, and whether the crystal can be so doped or so heated isn't calculated.", "The remaining notes are on the crystal's structure and ground state.", "The gap in r²SCAN is typically 20 to 30% too narrow, by our tests."], "caution": "Some of these results are doubtful; see the notes after them.", "structure": {"cell": {"a": 6.472, "b": 6.667, "c": 3.025}, "sites": [["Ga", "2a", 0, 0, 0], ["Ta", "2c", 0.5, 0, 0.5], ["O", "4h", 0.1956, 0, 0.5], ["O", "4i", 0, 0.3061, 0]], "relaxed_in": "r²SCAN", "starting_structure": "a calculated one from the Alexandria database"}, "values": {"net_doping_per_cm3": [1e+18, 1e+19, 1e+20, 1e+21], "seebeck_coefficient_microvolt_per_K": {"300 K": [-459, -265, -104, -36], "600 K": [-559, -362, -181, -75], "900 K": [-627, -430, -242, -110]}, "seebeck_coefficient_with_scattering_by_density_of_states_microvolt_per_K": {"300 K": [-401, -211, -62, 1], "600 K": [-493, -297, -118, -6], "900 K": [-548, -351, -163, -28]}, "seebeck_coefficient_by_axis_microvolt_per_K": {"a": {"300 K": [-449, -255, -91, -12], "600 K": [-536, -339, -154, -26], "900 K": [-587, -390, -198, -42]}, "b": {"300 K": [-458, -264, -102, -26], "600 K": [-554, -357, -174, -48], "900 K": [-611, -414, -223, -68]}, "c": {"300 K": [-463, -270, -109, -43], "600 K": [-568, -372, -191, -89], "900 K": [-643, -446, -259, -128]}}, "conductivity_over_relaxation_time_1e18_per_ohm_m_s": {"300 K": [0.039, 0.38, 3.6, 26], "600 K": [0.035, 0.35, 3.3, 25], "900 K": [0.032, 0.31, 3.0, 24]}, "conductivity_over_relaxation_time_by_axis_1e18_per_ohm_m_s": {"a": {"300 K": [0.026, 0.25, 2.1, 8.4], "600 K": [0.021, 0.2, 1.8, 7.7], "900 K": [0.016, 0.16, 1.4, 6.8]}, "b": {"300 K": [0.025, 0.25, 2.3, 15], "600 K": [0.023, 0.23, 2.1, 13], "900 K": [0.019, 0.19, 1.8, 12]}, "c": {"300 K": [0.065, 0.65, 6.3, 54], "600 K": [0.062, 0.62, 6.1, 53], "900 K": [0.059, 0.59, 5.8, 52]}}, "fermi_level_above_the_conduction_band_bottom_eV": {"300 K": [-0.07, -0.01, 0.09, 0.35], "600 K": [-0.2, -0.08, 0.06, 0.33], "900 K": [-0.36, -0.18, 0.01, 0.3]}, "conductivity_mass_in_electron_masses": {"300 K": [0.73, 0.73, 0.79, 1.1], "600 K": [0.8, 0.8, 0.85, 1.1], "900 K": [0.89, 0.9, 0.93, 1.2]}, "seebeck_mass_in_electron_masses": {"300 K": [0.76, 0.77, 0.81, 1.2], "600 K": [0.83, 0.84, 0.88, 1.3], "900 K": [0.94, 0.94, 0.99, 1.3]}, "highest_power_factor_over_relaxation_time_1e10_W_per_m_K2_s": {"300 K": 3.9, "600 K": 14, "900 K": 29}, "doping_at_that_power_factor_per_cm3": {"300 K": 7e+19, "600 K": 1e+21, "900 K": 1e+21}, "seebeck_coefficient_at_that_power_factor_microvolt_per_K": {"300 K": -125, "600 K": -75, "900 K": -110}, "with_a_coefficient_of_at_least_100_microvolt_per_K": {"highest_power_factor_over_relaxation_time_1e10_W_per_m_K2_s": {"600 K": 13}, "doping_at_that_power_factor_per_cm3": {"600 K": 4e+20}, "seebeck_coefficient_at_that_power_factor_microvolt_per_K": {"600 K": -100}}, "gap_of_these_bands_eV": 2.54}, "ground_state": {"method": "r²SCAN", "program": "dft", "energy_above_hull_meV_per_atom": 30, "magnetic_order": "none"}, "notes_on_the_results": {"notes": ["The bands have a gap of 2.54 eV, against a gap of 2.54 eV without spin–orbit coupling.", "Within 0.3 eV of their bottom, the conduction bands have minima at Γ (one valley).", "The highest power factor is sought among the dopings of 10¹⁷ to 10²¹ per cm³ that give the coefficient the carriers' own sign, and leave the Fermi level within 0.5 eV of the gap. At 600 and 900 K it is still rising at one of those limits. At 600 K its coefficient is under 100 μV/K in size, so the carriers' own conduction of heat would leave a poor thermoelectric.", "The remaining notes are on the crystal's structure and ground state.", "The crystal lies 30 meV per atom above another structure of this formula, one built by analogy with a form of InTaO₄, in space group P2/c."]}, "run_times": {"this_property": ["r²SCAN+SOC single point with band energies, 2 runs (6 atoms, 128 k-points): 6 s (bands at 77 k-points) and 7 s (bands at 105 k-points) on 16 vCPUs (AMD EPYC).", "r²SCAN+SOC single point with band energies (6 atoms, 128 k-points, bands at 35 k-points): 11 s on 4 vCPUs (AMD EPYC).", "BoltzTraP2, band interpolation and Boltzmann transport (6 atoms, 5 bands, 193 irreducible k-points): 8 s on 4 vCPUs (AMD EPYC).", "BoltzTraP2, band interpolation and search for valleys (6 atoms, 5 bands, 193 irreducible k-points): 4 s on 4 vCPUs (AMD EPYC).", "Together these used 5.0 vCPU-minutes."]}}